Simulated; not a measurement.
{"formula": "NpNbO4", "space_group": "C2/c", "property": "Bader charges", "method": {"name": "r²SCAN+U (U = 1 eV on Np), with Bader's analysis of the density", "program": "our DFT code", "known_error": "In our tests on over 100 crystals, our DFT code's and VASP's mean charges of an element differed by 0.01 e in the median, and by about 0.3 e at most, in perchlorates, where our DFT code's match a calculation with all the electrons."}, "notes": ["Sites are numbered by element in the order of the structure's list, and are given only where an element's atoms differ by 0.05 e or more.", "A Bader charge is not an oxidation state: in a salt it's usually smaller, and in an alloy it also counts how the atoms share the space.", "Our own script averages the atoms' charges, and gives any maximum of the density on a bond between two like atoms of a non-metal or metalloid to those atoms.", "The values leave out spin–orbit coupling.", "The remaining notes are on the crystal's structure and ground state.", "The ground state's moments on neptunium are the spins alone, without the orbital moments that spin–orbit coupling brings. The real moments on neptunium, and their order, may be quite different, or they may vanish.", "With spin–orbit coupling a gap in r²SCAN+U is usually too narrow, so it needn't be nearer the real one than the gap without.", "r²SCAN+U can choose the wrong magnetic order, or give one to a crystal that really has none."], "structure": {"cell": {"a": 7.256, "b": 11.372, "c": 5.171, "beta": 130.76}, "sites": [["Np", "4e", 0, 0.1313, 0.25], ["Nb", "4e", 0, 0.6028, 0.25], ["O", "8f", 0.1507, 0.2932, 0.6606], ["O", "8f", 0.2375, 0.4676, 0.1922]], "relaxed_in": "r²SCAN+U (U = 1 eV on Np)", "starting_structure": "a calculated one, made by putting other elements into a structure from the Materials Project or the Crystallography Open Database and relaxing it with the learned potential PET-OMat"}, "values": {"mean_charges_e": {"Np": 2.27, "Nb": 2.77, "O": -1.26}, "charges_of_unlike_sites_e": {"O1": -1.23, "O2": -1.29}, "mean_basin_volumes_Å3": {"Np": 17.6, "Nb": 9.8, "O": 13.3}}, "ground_state": {"method": "r²SCAN+U", "program": "our DFT code", "energy_above_hull_meV_per_atom": 0, "magnetic_order": "antiferromagnetic"}, "run_times": {"this_property": ["Our DFT code, r²SCAN+U single point with Bader charges (24 atoms, 112 k-points, spin-polarised): 78 s on 16 vCPUs (Intel Xeon)."]}}